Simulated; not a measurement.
{"formula": "Mg4GaSn2", "space_group": "P1", "property": "Bader charges", "method": {"name": "r²SCAN, with Bader's analysis of the density", "program": "our DFT code", "known_error": "In our tests on over 100 crystals, our DFT code's and VASP's mean charges of an element differed by 0.01 e in the median, and by about 0.3 e at most, in perchlorates, where our DFT code's match a calculation with all the electrons."}, "notes": ["Sites are numbered by element in the order of the structure's list, and are given only where an element's atoms differ by 0.05 e or more.", "A Bader charge is not an oxidation state: in a salt it's usually smaller, and in an alloy it also counts how the atoms share the space.", "Our own script averages the atoms' charges, and gives any maximum of the density on a bond between two like atoms of a non-metal or metalloid to those atoms.", "Electrons between the atoms, as in an electride, count as an atom's unless the density has a maximum there.", "The values leave out spin–orbit coupling.", "The remaining notes are on the crystal's structure and ground state.", "r²SCAN puts grey tin, the reference for Sn, about 0.1 eV per atom too far below white tin, the metal (against the real difference in Mehl et al., arXiv:2010.07168). So a metal's formation energy can be about 0.1 eV too high for each Sn atom, as our fit to measured intermetallics also finds, with a wide scatter. That changes its energy above the hull only where elemental Sn is a competing phase."], "caution": "The crystal's structure or ground state is in some doubt; see the notes after the results.", "structure": {"cell": {"a": 6.424, "b": 6.52, "c": 8.86, "alpha": 103.49, "beta": 103.5, "gamma": 107.98}, "sites": [["Mg", "1a", 0, 0, 0], ["Mg", "1a", 0.1028, 0.2228, 0.5978], ["Mg", "1a", 0.0904, 0.6913, 0.5488], ["Mg", "1a", 0.3296, 0.5405, 0.1197], ["Mg", "1a", 0.5405, 0.5022, 0.5093], ["Mg", "1a", 0.6082, 0.0592, 0.1762], ["Mg", "1a", 0.6093, 0.0447, 0.6254], ["Mg", "1a", 0.8238, 0.5219, 0.1149], ["Ga", "1a", 0.0771, 0.3242, 0.3001], ["Ga", "1a", 0.7538, 0.8197, 0.3716], ["Sn", "1a", 0.2323, 0.961, 0.3273], ["Sn", "1a", 0.384, 0.153, 0.8769], ["Sn", "1a", 0.4783, 0.7016, 0.8374], ["Sn", "1a", 0.9352, 0.5236, 0.8083]], "relaxed_in": "r²SCAN", "starting_structure": "a calculated one from the Alexandria database"}, "values": {"mean_charges_e": {"Mg": 1.46, "Ga": -2.25, "Sn": -1.79}, "charges_of_unlike_sites_e": {"Mg1": 1.45, "Mg2": 1.5, "Mg3": 1.49, "Mg4": 1.46, "Mg5": 1.42, "Mg6": 1.45, "Mg7": 1.42, "Mg8": 1.49, "Ga1": -2.29, "Ga2": -2.22, "Sn1": -1.81, "Sn2": -1.94, "Sn3": -1.55, "Sn4": -1.85}, "mean_basin_volumes_Å3": {"Mg": 8.3, "Ga": 40.6, "Sn": 44.0}}, "ground_state": {"method": "r²SCAN", "program": "our DFT code", "energy_above_hull_meV_per_atom": 160, "magnetic_order": "none"}, "notes_on_the_results": {"notes": ["The remaining notes are on the crystal's structure and ground state.", "The crystal's relaxation moved far from the starting structure."]}, "run_times": {"this_property": ["Our DFT code, r²SCAN single point with Bader charges (14 atoms, 320 k-points): 46 s on 16 vCPUs (Intel Xeon)."]}}